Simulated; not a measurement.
{"formula": "BaSn3As3", "space_group": "R-3", "property": "orbital make-up of the electronic states", "method": {"name": "r²SCAN+rVV10, with Löwdin's projections of the states", "program": "our DFT code", "known_error": "In our tests on 61 crystals, our DFT code and VASP agreed within 0.05 eV on a centre and 1 point on a share nine times in ten, but another choice of orbitals often changes a share by 10 to 60% of itself, and typically moves a centre by 0.1 eV, or by 0.3 for an early metal's d and 0.7 for a metal's p."}, "notes": ["Our DFT code projects the states on free atoms' orbitals, made orthogonal by Löwdin's method, and our own script averages over energy, so counts and shares are approximate.", "A shell's centre is the mean energy of the middle 80% of its filled states, over all its element's atoms, and its marks are the means around their 10% and 90% points. Its count includes its share of the bonds, so a formally empty shell has one too.", "Energies are from the Fermi level, and states are counted down to −17 eV. A shell may have gaps between its marks, so its centre is a mean and needn't be a level. Weight in a distant band can pull a mark far out, and the centre too.", "Densities of states are of both spins, and are converged to about 5%, except beside narrow peaks and in dips. Those at the Fermi level are averaged over about 0.1 eV, so beside a steep edge they take in its tail.", "The rest of the states lies in shells that aren't named, such as most elements' outer s, or in no orbital, as between the atoms. Most metals' empty p shells aren't projected on, so their neighbours' counts and shares take in part of that weight.", "The empty d shell of Ba is projected on for the shares, and not for the counts.", "The d shell of Ba is wide enough to take in part of the neighbours' states, so its weight at the Fermi level can be too high.", "These states are calculated without spin–orbit coupling, which would split Ba 5p and Sn 5p."], "structure": {"cell": {"a": 6.989, "c": 30.48}, "sites": [["Ba", "6c", 0, 0, 0.1668], ["Sn", "18f", 0.0005, 0.339, 0.3805], ["As", "18f", 0.0005, 0.3261, 0.574]], "relaxed_in": "r²SCAN+rVV10", "starting_structure": "a calculated one from the Alexandria database"}, "values": {"filled_shells": {"Ba 5p": {"electrons_per_atom": 6.0, "centre_eV": -13.55, "lower_mark_eV": -13.9, "upper_mark_eV": -12.5}, "Sn 5s": {"electrons_per_atom": 1.6, "centre_eV": -6.15, "lower_mark_eV": -10.4, "upper_mark_eV": -1.1}, "Sn 5p": {"electrons_per_atom": 2.2, "centre_eV": null, "lower_mark_eV": null, "upper_mark_eV": -0.7}, "As 4s": {"electrons_per_atom": 1.7, "centre_eV": -10.28, "lower_mark_eV": -11.9, "upper_mark_eV": -5.6}, "As 4p": {"electrons_per_atom": 3.9, "centre_eV": -2.32, "lower_mark_eV": -6.1, "upper_mark_eV": -0.6}}, "states_at_the_fermi_level_per_eV_per_atom": 0.13, "mean_states_per_eV_per_atom_in_ranges_from_the_fermi_level": {"−1.5 to 0 eV": 0.67, "−0.3 to 0 eV": 0.2, "0 to 0.3 eV": 0.1, "0 to 1.5 eV": 0.1}, "shares_at_the_fermi_level_percent": {"As 4p": 36, "Sn 5p": 27, "Sn 5s": 24, "Ba 5d": 10, "As 4s": 1, "the rest": 3}, "states_at_the_fermi_level_per_eV_per_atom_of_its_element": {"Ba 5d": 0.092, "Sn 5s": 0.075, "Sn 5p": 0.084, "As 4s": 0.004, "As 4p": 0.11}}, "ground_state": {"method": "r²SCAN+rVV10", "program": "our DFT code", "energy_above_hull_meV_per_atom": 81, "magnetic_order": "none"}, "notes_on_the_results": {"notes": ["Part of Sn 5p lies far down, among the s bands, which pull its lower mark down to −9.7 eV, and can pull its centre too, which comes out at −2.95 eV, so neither is given as a value.", "Within 1.5 eV of the Fermi level the density of states, per eV and atom and averaged over about 0.1 eV, is highest (1.02) at −0.65 eV. It stays above half of that from −1.38 to −0.33 eV. Within 1.5 eV of the Fermi level it is lowest (0.032) at +1.30 eV."]}, "run_times": {"this_property": ["Our DFT code, r²SCAN+rVV10 single point with density of states, 2 runs (14 atoms, 6×6×6 k-mesh, 11×11×11 k-mesh for the density of states): 59 s to 2.4 min each on 16 vCPUs.", "Of these, the runs added for the analysis of the shells (methods run: r²SCAN+rVV10) used 39 vCPU-minutes.", "Of these, the runs added for the analysis of the Fermi level (methods run: r²SCAN+rVV10) used 16 vCPU-minutes.", "A calculation may also rest on runs that weren't added for it."]}}